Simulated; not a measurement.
{"formula": "LiBa4Ga5Se12", "space_group": "P-42_1c", "property": "the band gap in the modified Becke–Johnson potential, a semilocal stand-in for a hybrid", "method": {"name": "the mBJ potential, starting from the crystal as relaxed in r²SCAN+rVV10", "program": "VASP 6.6.1", "run_in": "mBJ", "in_general": "Tran and Blaha's potential (2009) is made for gaps. It is self-consistent on the ground state's structure and magnetic order, without spin–orbit coupling. In our tests against measured gaps, it erred by 0.2 eV without bias for 29 common s–p semiconductors, where r²SCAN was 0.55 too low. mBJ averaged 0.7 too low for wide-gap insulators, 0.4 for empty d shells and 1.3 for copper(I). Open d shells can be far off. VASP gives the potential and its levels, and our own scripts find the band edges.", "caveats": ["The authors of mBJ fitted its two parameters to the measured band gaps of 23 solids, and this crystal may have been among them."]}, "values": {"band_gap_in_mBJ_in_eV": 2.87, "excess_of_the_least_direct_gap_over_the_band_gap_in_mBJ_in_eV": 0}, "structure": {"cell": {"a": 13.612, "c": 6.525}, "sites": [["Li", "2a", 0, 0, 0], ["Ba", "8e", 0.0209, 0.3062, 0.0498], ["Ga", "2b", 0, 0, 0.5], ["Ga", "8e", 0.1431, 0.7557, 0.5527], ["Se", "8e", 0.0136, 0.6418, 0.5485], ["Se", "8e", 0.095, 0.9032, 0.7355], ["Se", "8e", 0.197, 0.7938, 0.2099]], "relaxed_in": "r²SCAN+rVV10", "starting_structure": "a measured one from the Crystallography Open Database"}, "notes_on_the_results": {"notes": ["Band gap in mBJ, by VASP, on the structure that r²SCAN+rVV10 gave: 2.87 eV, direct, at Γ.", "The potential's strength c, which follows from the cell's mean of |∇ρ|/ρ, is 1.25. Becke and Johnson's own potential has c = 1.", "Band gap in r²SCAN+rVV10 itself, by our DFT code in the ground state: 2.43 eV, direct, at Γ."]}, "run_times": {"this_calculation": ["VASP, mBJ ground state and band-edge search (44 atoms, 8 k-points): 54 min on 16 vCPUs (Intel Xeon)."]}}